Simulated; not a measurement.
{"formula": "CaLaSb4", "space_group": "Cmmm", "property": "surface energy and work function", "of": {"face": "(1 1 1)", "termination": "Sb, with Sb at 0.09 Å and CaLa at 1.07 Å beneath it as cut"}, "method": {"name": "r²SCAN+rVV10 on a slab", "program": "dft", "known_error": "In our r²SCAN tests, work functions were 0.2 eV too low on average and up to 0.7 (37 faces of 16 crystals), and five elements' mean surface energies within 21% of measurement; compounds' are untested."}, "notes": ["The surface stress is rough: in our test on one face of a metal, it went from 0.8 to 1.9 N/m with the mesh and the thickness.", "The cut breaks 8.3 Sb–Sb (3.06 to 3.35 Å), 4.2 Ca–Sb (3.27 Å) and 4.2 La–Sb (3.34 Å) bonds per nm², for the two new faces together.", "The slab is bare and stoichiometric. A learned potential (PET-OMat) chose its cut and starting positions, from which r²SCAN+rVV10 relaxed it. A reconstruction may have been missed, and no other thickness was tried.", "The values leave out spin–orbit coupling."], "structure": {"cell": {"a": 6.339, "b": 9.657, "c": 6.412}, "sites": [["Ca", "2a", 0, 0, 0], ["La", "2c", 0.5, 0, 0.5], ["Sb", "8m", 0.25, 0.25, 0.239]], "relaxed_in": "r²SCAN+rVV10", "starting_structure": "a calculated one from the Alexandria database", "slab": {"atoms": 24, "thickness_A": 16.3, "surface_cell": {"a": 5.78, "b": 8.63, "gamma": 74.6}}}, "values": {"surface_energy_J_per_m2": 0.58, "work_function_eV": 4.25, "tensile_surface_stress_averaged_over_directions_N_per_m": 0.3, "outer_atoms_move_out_from_slab_middle_A": {"Sb": -0.21}}, "ground_state": {"method": "r²SCAN+rVV10", "program": "dft", "energy_above_hull_meV_per_atom": 107, "magnetic_order": "none"}, "run_times": {"this_property": ["The learned potential PET-OMat, first guess at the structure, which DFT may not use (6 atoms): 10 s on 4 vCPUs (AMD EPYC).", "The learned potential PET-OMat, screening and relaxations of candidate slabs, 3 runs (at most 112 atoms): from 35 s (1 face) to 3.6 min (13 faces) on 16 vCPUs, summing to 4.8 min.", "r²SCAN+rVV10 relaxation in a fixed cell, 4 runs (cell with vacuum): from 60 s (24 atoms, 24 k-points, 6 steps) to 3.4 min (24 atoms, 35 k-points, 6 steps) on 16 vCPUs (Intel Xeon), summing to 8.4 min.", "r²SCAN+rVV10 single point, 8 runs: from 21 s (12 atoms, 594 k-points) to 1.7 min (36 atoms, 50 k-points, cell with vacuum) on 16 vCPUs, summing to 6.7 min.", "Together these used 5.3 vCPU-hours.", "These runs were for 4 cuts of its faces together."]}}